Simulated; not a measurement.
{"formula": "Mg30NiMnO32", "space_group": "P4/mmm", "property": "band gap", "method": {"name": "HSE06, without phonons or spin–orbit coupling", "program": "dft", "known_error": "In our tests on 44 magnetic insulators of 3d metals, HSE06 missed the measured gap, mostly an edge of absorption, by 0.7 eV on average, and was usually too wide."}, "notes": ["Whether the gap is direct is left open, since the calculated cell is nearly 32 copies of a smaller one, whose bands it folds together.", "Excitations within a partly filled d shell can absorb light far below this gap.", "The remaining notes are on the crystal's structure and ground state.", "r²SCAN+U can choose the wrong magnetic order, or give one to a crystal that really has none."], "caution": "The crystal's structure or ground state is in some doubt; see the notes after the results.", "structure": {"cell": {"a": 8.424, "c": 8.425}, "sites": [["Mg", "1a", 0, 0, 0], ["Mg", "1b", 0, 0, 0.5], ["Mg", "2e", 0, 0.5, 0.5], ["Mg", "2f", 0, 0.5, 0], ["Mg", "4j", 0.2506, 0.2506, 0], ["Mg", "4k", 0.2491, 0.2491, 0.5], ["Mg", "8s", 0.25, 0, 0.2498], ["Mg", "8t", 0.2496, 0.5, 0.2485], ["Ni", "1c", 0.5, 0.5, 0], ["Mn", "1d", 0.5, 0.5, 0.5], ["O", "2g", 0, 0, 0.2498], ["O", "2h", 0.5, 0.5, 0.2454], ["O", "4i", 0, 0.5, 0.2491], ["O", "4l", 0.2499, 0, 0], ["O", "4m", 0.2492, 0, 0.5], ["O", "4n", 0.2479, 0.5, 0], ["O", "4o", 0.2438, 0.5, 0.5], ["O", "8r", 0.2504, 0.2504, 0.25]], "relaxed_in": "r²SCAN+U (U = 2.4 eV on Ni and 1.7 eV on Mn)", "starting_structure": "a calculated one from the Materials Project"}, "values": {"band_gap_eV": 4.21, "gap_type": null, "least_direct_gap_eV": null, "sizes_of_the_largest_moments_within_atomic_spheres_μB": {"Mn": 4.18, "Ni": 1.68}}, "ground_state": {"method": "r²SCAN+U", "program": "dft", "energy_above_hull_meV_per_atom": 4, "band_gap_eV": 3.03, "magnetic_order": "ferrimagnetic", "kind_of_order_is_decided_in_this_method": false}, "notes_on_the_results": {"notes": ["The remaining notes are on the crystal's structure and ground state.", "The lowest calculated mixture of competing phases rests on the fitted energy of Ni, with which that metal's compounds are usually off by 0.1 eV for each of its atoms, and seldom by over 0.3. Alloys and other metal-rich compounds of Ni are left out in r²SCAN+U, and one of them might lower the mixture.", "The magnetic order is undecided, since the lowest states are too close to rank with confidence."]}, "run_times": {"this_property": ["HSE06 single point with band energies (64 atoms, 8 k-points, bands at 3 k-points, spin-polarised): 1.7 min on 32 vCPUs (Intel Xeon)."]}}